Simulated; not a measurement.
{"formula": "Sr3Ta6Si4O26", "space_group": "P-62m", "property": "point defect", "of": {"defect": "Sm on Sr's site"}, "method": {"name": "r²SCAN supercell at one k-point, searched from several starting structures in PBEsol, corrected for its size, and set against HSE06's band edges, with the 4f electrons of Sm held in the core, as many as Sm³⁺ has", "program": "VASP 6.6.1, with our DFT code for the band edges and the permittivity, and pydefect 0.10.1 for the correction", "known_error": "This sort of defect wasn't checked systematically, but donors' levels deeper than 0.1 eV were 0.4 eV from measured ones on average, and anion vacancies' 0.6 eV; any level at which the 4f shell of Sm gains or loses an electron is missing, and so is any charge that needs one; formation energies were 0.5 eV off for Schottky and Frenkel pairs, nearly all in halides, and a like calculation of neutral oxygen vacancies was 0.8 eV off."}, "notes": ["Charges from +1 to −1 were calculated, in a supercell of 117 atoms whose images lie 11.7 Å apart. There, at one mean-value k-point, away from Γ, VASP relaxed eleven defect structures with PBEsol, and then, with r²SCAN, the best at each charge that the defect held. A relaxation stops, often at its first step in the second functional, once it is predicted to gain under 4 meV more in the first or 8 meV in the second, and that gain is counted. One that runs out of steps may have up to 50 meV left. The size correction (after Kumagai and Oba) uses a static permittivity of 30 to 71 by axis.", "Only the nearest neighbours are listed, so longer bonds may be left out. In such a compound of Ta, HSE06's gap may be too wide as well as too narrow, and the levels' depths err with it. The edges' error also passes into the formation energies of charged states, and of those with a shallow or localised carrier.", "The remaining notes are on the crystal's structure and ground state.", "In a wide-gap oxide of Ti, V, Nb, Ta, Mo or W, the gap in r²SCAN is typically 0 to 15% below the measured edge of absorption, by our tests."], "caution": "Some of these results are doubtful; see the notes after them.", "structure": {"cell": {"a": 8.932, "c": 7.633}, "sites": [["Sr", "3f", 0.3993, 0, 0], ["Ta", "6i", 0.7616, 0, 0.255], ["Si", "4h", "1/3", "2/3", 0.2891], ["O", "2d", "1/3", "2/3", 0.5], ["O", "3f", 0.7848, 0, 0], ["O", "3g", 0.713, 0, 0.5], ["O", "6i", 0.187, 0, 0.2713], ["O", "12l", 0.1774, 0.6868, 0.2061]], "relaxed_in": "r²SCAN", "starting_structure": "a measured one from the Crystallography Open Database"}, "values": {"host_band_gap_eV": 4.71, "stable_charges": [1, 0], "transition_levels": [{"charges": "+1/0", "above_valence_band_eV": 4.7, "below_conduction_band_eV": 0.01, "kind": "shallow donor"}], "formation_energy_with_fermi_level_at_valence_band_top_eV": {"+1": -3.05, "0": 1.65}, "formation_energy_with_fermi_level_in_mid_gap_eV": -0.7, "growth_for_these_energies": {"favours_the_defect": "most", "chemical_potentials_from_elements_at_0_K_eV": {"Sm": -4.07, "Sr": -3.65}, "in_equilibrium_with": ["solid SiO₂ from the Materials Project", "solid SrTa₂O₆ from the Materials Project", "solid Ta₅Si₃ from the Materials Project", "solid SmTaO₄ from the Materials Project", "solid SrTa₄O₁₁ from the Materials Project"]}}, "ground_state": {"method": "r²SCAN", "program": "our DFT code", "energy_above_hull_meV_per_atom": 5, "magnetic_order": "none"}, "notes_on_the_results": {"notes": ["Aligned by the mean electrostatic potential, HSE06's valence-band top lies 0.74 eV below r²SCAN's, and its conduction-band bottom 0.26 eV above r²SCAN's, whose gap is 3.70 eV with the supercell's settings. These values leave out spin–orbit coupling, which narrows the ground state's gap by 0.04 eV. Unless it is said below, a deep level stays put while those edges move, so its depth changes by that edge's shift.", "The level (+1/0) is shallow: no deeper state of its electron was found by a search that began in PBEsol, and a hydrogen-like model with a calculated band mass of 1.2 free-electron masses binds it by under 0.01 eV.", "At a charge of +1, it has 8 O at 2.36 to 2.87 Å, where Sr had 12 O at 2.74 to 3.09 Å (of which 4 O are now 3.22 to 3.28 Å away), and lies 0.6 Å off the site.", "These energies put the crystal 5 meV per atom above its competing phases of other formulas, which is within the functional's error, so it is taken as level with them, which narrows the chemical potentials' range or fixes them.", "The 4f electrons of Sm are held in the core, so any band edge, level or trapping that they would bring is left out. At a charge of −1 the extra electrons spread widely from each of the search's usual starting structures that settled in PBEsol, whose conduction band lies too low. So four distorted starting structures were relaxed again at a k-point where that band lies 0.17 eV higher. None gave a settled structure with those electrons localised in the gap. A DX centre isn't ruled out.", "O₂ is taken as no richer than at 1000 K and 1 bar, and all else is at 0 K. With the Fermi level less than 3.05 eV above the valence-band top its energy is below zero, so it would form until it had pushed the Fermi level back."]}, "run_times": {"this_property": ["Our DFT code, HSE06 single point (39 atoms, 3×3×3 k-mesh): 2.5 min on 16 vCPUs (AMD EPYC).", "Our DFT code, r²SCAN single point with band energies (39 atoms, 4×4×4 k-mesh, bands at 4 k-points): 16 s on 16 vCPUs (AMD EPYC).", "Our DFT code, r²SCAN DFPT Γ-point phonons, permittivity and Born charges with their ground state (39 atoms, 3×3×3 k-mesh, further k-points of its own for the field's response): 2.7 min on 16 vCPUs (AMD EPYC).", "pydefect, finite-size charge corrections, 15 runs: 2 to 4 s each on 4 vCPUs (AMD EPYC), summing to 47 s.", "Its runs, timed or not, include those on the perfect crystal, and any on an element, but not those behind its hull of competing phases."]}}